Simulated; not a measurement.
{"formula": "Mn7SbO8(AsO4)", "space_group": "Imma", "property": "refractive index and optical absorption", "method": {"name": "r²SCAN+U by independent particles, moved to HSE06's gap, without excitons, local fields, phonons or spin–orbit coupling", "program": "dft", "known_error": "We have no test on magnets, and in our tests on 54 other crystals with direct gaps over 1.2 eV, it missed the refractive index measured below the gap by 3% on average."}, "notes": ["In a magnet one shift for all transitions is crude, and those within an ion's own shell, which colour many such crystals, are missing. Its magnetic order, with its orbitals, has less symmetry than the given structure, and so adds to any difference between polarisations. Domains, or warmth, would average that part out. If p, d or f levels of Sb form a band edge, spin–orbit coupling mixes them, which can brighten a weak or forbidden transition, though not one that parity forbids, and can shrink the spread between polarisations.", "The onsets share the error of HSE06's gap. In our tests on eight chalcogenides of divalent manganese, HSE06 missed the measured gap by 0.3 eV on average, and was about 1 eV too narrow in the one oxide.", "The remaining notes are on the crystal's structure and ground state.", "A non-collinear magnetic order, of which none was calculated, may be lower.", "In our tests on oxides of divalent Mn or Ni, the gap in r²SCAN with a U was mostly too narrow, by up to 1.8 eV.", "r²SCAN+U can choose the wrong magnetic order, or give one to a crystal that really has none."], "caution": "The crystal's structure or ground state is in some doubt; see the notes after the results.", "values": {"refractive_index_at_long_wavelengths": 1.94, "electronic_permittivity": 3.77, "refractive_index_at_589_nm": 2.0, "refractive_index_at_589_nm_by_polarisation": {"along a": 2.0, "along b": 2.0, "along c": 1.99}, "birefringence_at_long_wavelengths": 0.016, "birefringence_at_589_nm": 0.015, "abbe_number": null, "onset_of_direct_absorption_at_1_per_μm_eV": 3.11, "onset_above_band_gap_eV": 1.03, "onset_of_direct_absorption_at_10_per_μm_eV": 4.69, "direct_absorption_at_589_nm_per_μm": 0, "efficiency_of_an_ideal_solar_cell_0.5_μm_thick_by_direct_absorption_percent": 5.2}, "measured": ["Measured: refractive index 1.95 (manganostibite, at 589 nm, single value)."], "structure": {"cell": {"a": 6.143, "b": 18.97, "c": 8.797}, "sites": [["Mn", "4c", 0.25, 0.25, 0.25], ["Mn", "8g", 0.25, 0.0935, 0.25], ["Mn", "8h", 0, 0.0736, 0.631], ["Mn", "8h", 0, 0.1664, 0.9749], ["Sb", "4a", 0, 0, 0], ["As", "4e", 0, 0.25, 0.6206], ["O", "8h", 0, 0.0103, 0.225], ["O", "8h", 0, 0.1715, 0.2163], ["O", "8h", 0, 0.1763, 0.7302], ["O", "8i", 0.23, 0.25, 0.5118], ["O", "16j", 0.2223, 0.077, 0.9949]], "relaxed_in": "r²SCAN+U (U = 1.7 eV on Mn)", "starting_structure": "a measured one from the Crystallography Open Database"}, "ground_state": {"method": "r²SCAN+U", "program": "dft", "energy_above_hull_meV_per_atom": 0, "magnetic_order": "ferrimagnetic", "kind_of_order_is_decided_in_this_method": false}, "notes_on_the_results": {"notes": ["Every transition is moved up by 0.93 eV, which makes the least direct gap 2.09 eV, as in HSE06. That is also its band gap, to within 0.02 eV.", "The transition across r²SCAN+U's least direct gap, at Γ, is forbidden or nearly so: its Kane energy 2|p|²/m is under 0.01 eV. The first transition at that point whose mean Kane energy is 1 eV or more lies 2.87 eV higher.", "Direct absorption that is under 1 per μm, but can still matter in a thick piece, begins at the least direct gap of 2.09 eV.", "Some polarisation reaches 1 per μm at 3.05 eV, and at 3.14 eV all of them do, a spread of 0.09 eV. By axis, it is first reached at 3.05 eV along a, 3.14 eV along b and 3.13 eV along c.", "The mean index rises by 0.0497 from 656 to 486 nm, for an Abbe number of 20.0, which doesn't count, since the crystal absorbs at or near those wavelengths.", "Sunlight (AM1.5G) offers 13.0 mA/cm² above the band gap of 2.08 eV, of which a film 500 nm thick on a mirror, with no reflection at its front, absorbs 3.2. With only the radiative loss of a perfect absorber with that gap, a film's efficiency would be 5.2%.", "The remaining notes are on the crystal's structure and ground state.", "The magnetic order is undecided, since the lowest states are too close to rank with confidence.", "The gap depends on the order: in r²SCAN+U and on the same k-points, another state, with opposed spins and no net moment, has a gap that is 0.51 eV narrower.", "In its magnetic order, a distortion shifts atoms by up to 0.01 Å, which is averaged out in the structure that is given."]}, "run_times": {"this_property": ["HSE06 single point with band energies (42 atoms, 16 k-points, bands at 3 k-points, spin-polarised): 93 s on 32 vCPUs (AMD EPYC).", "r²SCAN+U single point with independent-particle optics (42 atoms, 72 k-points, 397 bands, k·p interpolation between the k-points, spin-polarised): 4.5 min on 16 vCPUs (AMD EPYC).", "r²SCAN+U single point with independent-particle optics (42 atoms, 72 k-points, 1 k-point for the optics, 123 empty bands, spin-polarised): 3.4 min on 16 vCPUs (AMD EPYC).", "Together these used 2.9 vCPU-hours."]}}